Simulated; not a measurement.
{"formula": "Li4DyEr3S8", "space_group": "R-3m", "property": "electric field gradients and quadrupole couplings", "method": {"name": "r²SCAN", "program": "our DFT code", "known_error": "In our tests on 74 crystals, 83 quadrupole couplings of various elements lay typically 10% from the measured ones, and within 25% four times in five, though small ones can be far off."}, "notes": ["The gradients are for atoms at rest. Vzz is the tensor's principal value of largest size. A coupling is the size of eQVzz/h, for the isotope's tabulated quadrupole moment Q (Stone, IAEA, INDC(NDS)-0833, 2021). A site's number counts its element's sites in the structure's order.", "Any hyperfine field from the 4f moments of Dy and Er is left out.", "The remaining notes are on the crystal's structure and ground state.", "Dy and Er are calculated as trivalent, with their 4f electrons held in the core, so those moments and levels are left out. Their PAW files are pslibrary's, regenerated with an added f projector that was set by agreement with VASP.", "The gap in r²SCAN is usually too narrow, but the 4f levels that are left out, above all Pr's and Tb's, can really lie inside a wide gap, and make the real one narrower still."], "structure": {"cell": {"a": 7.749, "c": 18.479}, "sites": [["Li", "3a", 0, 0, 0], ["Li", "9e", 0.5, 0, 0], ["Dy", "3b", 0, 0, 0.5], ["Er", "9d", 0.5, 0, 0.5], ["S", "6c", 0, 0, 0.2491], ["S", "18h", 0.1656, 0.8344, 0.0839]], "relaxed_in": "r²SCAN", "starting_structure": "a calculated one from the Alexandria database"}, "values": {"sites": {"Li1": {"Vzz_1e21_V_per_m2": 0.018, "asymmetry": 0.0, "Vzz_axis": "along c", "isotope": "7Li", "quadrupole_coupling_size_MHz": 0.018, "highest_NQR_line_MHz": 0.009}, "Li2": {"Vzz_1e21_V_per_m2": 0.021, "asymmetry": 0.05, "Vzz_axis": "along c", "isotope": "7Li", "quadrupole_coupling_size_MHz": 0.02, "highest_NQR_line_MHz": 0.01}, "Dy": {"Vzz_1e21_V_per_m2": null}, "Er": {"Vzz_1e21_V_per_m2": null}, "S1": {"Vzz_1e21_V_per_m2": -0.35, "asymmetry": 0.0, "isotope": "33S", "quadrupole_coupling_size_MHz": 0.593, "highest_NQR_line_MHz": 0.296}, "S2": {"Vzz_1e21_V_per_m2": -0.33, "asymmetry": 0.8, "isotope": "33S", "quadrupole_coupling_size_MHz": 0.546, "highest_NQR_line_MHz": 0.301}}}, "ground_state": {"method": "r²SCAN", "program": "our DFT code", "energy_above_hull_meV_per_atom": 0, "magnetic_order_without_4f_moments": "none"}, "notes_on_the_results": {"notes": ["In 10²¹ V/m², Vzz comes out as +2.26 (asymmetry 0.00) at Dy and +1.89 (asymmetry 0.15) at Er. That isn't given as a value, since the 4f electrons are frozen as a round shell, which leaves out their own gradient."]}, "run_times": {"this_property": ["Our DFT code, r²SCAN single point with electric field gradients (16 atoms, 5×5×5 k-mesh): 16 s on 4 vCPUs (Intel Xeon)."]}}